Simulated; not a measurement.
{"material": "amorphous SiO₂/largely crystalline HfO₂ with an oxide layer of Sm, at 3.6×10¹⁴ cations/cm²", "family": "thinner and thicker dipole layers between amorphous silica and largely crystalline hafnia", "design": {"dopant": "Sm", "codopant": null, "share": 50, "cations": 4}, "added_cations_1e14_per_cm2": {"Sm": 3.63}, "method": "Learned potentials made this structure. NEP89 quenched the two films, and PET-MAD relaxed them, and then, with every mass set to 25 u, melted the middle of the stack at 5000 K, held it at 3200 K for 4.5 ps, cooled it to 1400 K in 9 ps and then to 100 K, and relaxed it. r²SCAN in our DFT code at 500 eV (PAW, Γ point, dipole correction) then relaxed it for up to 12 steps, towards 0.12 eV/Å. Atoms tagged 0 stayed where the potentials put them, and those tagged 2 moved as one body. The undoped stacks' and crystalline oxides' values were calculated beforehand in our DFT code, with the same PAW files. A threshold shift is the vacuum step of a blank, which is the same stack with a layer of HfO₂, less this stack's. The learned potential is poor for open 4f shells, so it melted Y in place of Sm, and only the DFT relaxation tells the two apart. There Sm is trivalent, with its 4f electrons held in the core, so their levels are left out of the gap. The blank's layer has as many cations as this one. What HSE06 adds to the blank is taken from a blank with eight. No cell was tested for whether bonds still join the silica to the hafnia.", "check_against_measurements": "At this dose the method failed its check. With La, Al and Y, mean shifts from the blank were 0.165 V off, where predicting no shift gives 0.166, though the three came out in the measured order. From the stack with no layer, which wasn't the check's zero, they were 0.05 V off. The measured values were interpolated or scaled from other doses, and the other elements and quantities are unchecked at this one. No measured shift was compared for Sm.", "limits": "There is no silicon channel, gate metal or fixed charge, and the layer was put at the interface by hand. The potentials have no explicit long-range electrostatics. PET-MAD's energies favour large dipoles more than r²SCAN's do, so it probably exaggerates differences between layers. The slab's free faces can set its gap. The melt's height is fixed by an assumed volume for each oxide, which the added thickness mostly repeats.", "note": "This is one small glass. Its step scatters from glass to glass by 0.6 to 1.2 V, depending on the layer, so only the mean of many is a prediction. A state's shares are as our DFT code divides it among the atoms, and another division would give other shares.", "caution": "Some of these results are doubtful; see the notes after them.", "zero_of_the_shifts": "The blank only adds HfO₂ to HfO₂, which should shift nothing, yet its vacuum step lies 0.21 ± 0.05 V from that of the stack with no layer, for an unknown cause. So the zero of these shifts is unsure by about that much, and those from the blank were mostly more negative than the measured ones.", "threshold_shift_of_all_cells_V": {"mean": -0.344, "standard_error": 0.074, "cells": 128, "mean_from_the_stack_with_no_layer": -0.13}, "r2SCAN": {"vacuum_step_hafnia_less_silica_eV": -0.091, "slab_gap_eV": 4.192, "highest_filled_state_shares": {"O": 0.95, "Si": 0.0, "Hf": 0.04, "Sm": 0.0}, "lowest_empty_state_shares": {"O": 0.67, "Si": 0.23, "Hf": 0.05, "Sm": 0.05}, "threshold_shift_V": -1.181, "largest_force_left_eV_per_angstrom": 0.089, "dopants": {"Sm": {"effective_coordination_number": 5.02, "oxygen_bond_angstrom": 2.295, "share_of_its_oxygens_on_Si": 0.47, "share_of_its_oxygens_on_Hf": 0.63}}, "Si_O_Si_bridges": 43, "oxygens_on_one_Si": 10, "O_O_bonds": 0}, "structure_from_the_learned_potentials": {"cell_angstrom": [10.5, 10.5, 28.0], "elements": "O Si O O O Si Si Si Si O O Si O O O O Si O O O O O O Si O Si O O O O O Si O O O O Si O O Si O O Si O Si Si O O O Si Si Si Si O Si Si O Si O O O Si Si O O O O O O O O O O Hf O O O Hf Hf Hf O O O Hf O O O O Hf Hf Hf Hf O Hf Hf O O O O O Hf Hf O O O Hf Hf Hf O O O O O O O Hf O O O O O O O Hf O O Hf Hf Hf O O Hf O O O O Hf O O O O O O Hf O O O O Sm Sm O O Sm Sm", "tags": "1001110111111100000110001101011101111010101110000101000111010000011100012222111221212111111121221122212122212222111211122112121221112211221122121111111111", "positions_angstrom": [[4.178, 8.95, 12.029], [4.524, 10.298, 5.988], [1.972, 4.996, 6.534], [3.274, 10.432, 10.073], [2.021, 3.337, 10.528], [2.112, 4.007, 14.119], [3.104, 3.962, 7.104], [0.348, 6.396, 14.64], [5.691, 8.919, 11.353], [0.182, 8.32, 10.894], [0.274, 7.024, 16.115], [0.268, 8.917, 12.426], [3.454, 0.933, 12.641], [6.5, 2.09, 10.176], [4.598, 0.019, 7.626], [3.506, 0.895, 5.324], [0.924, 6.164, 6.999], [7.426, 4.479, 6.381], [9.435, 8.549, 8.698], [0.289, 1.757, 11.974], [6.346, 10.397, 11.535], [1.912, 10.171, 6.929], [0.801, 6.593, 8.568], [9.848, 1.529, 6.332], [0.342, 7.586, 13.406], [8.785, 4.844, 10.237], [3.828, 8.836, 5.764], [8.133, 1.571, 12.111], [4.62, 3.964, 6.437], [6.235, 3.338, 14.804], [2.865, 5.845, 11.012], [10.229, 7.435, 9.581], [3.237, 8.404, 8.282], [9.223, 6.485, 18.605], [4.714, 6.377, 13.397], [1.853, 5.65, 14.519], [3.128, 10.207, 11.688], [7.57, 10.186, 7.581], [9.922, 3.958, 10.914], [2.565, 8.672, 6.808], [9.829, 10.149, 12.99], [9.697, 3.078, 6.739], [7.405, 0.914, 10.85], [6.516, 7.837, 12.198], [6.149, 7.0, 13.654], [2.15, 1.126, 6.207], [9.974, 0.565, 7.645], [9.91, 5.659, 6.615], [6.497, 2.114, 6.968], [3.17, 4.499, 10.228], [7.138, 0.727, 6.397], [9.528, 1.345, 12.951], [8.919, 4.444, 7.087], [8.658, 4.427, 8.705], [4.135, 9.626, 8.91], [6.138, 3.686, 10.078], [5.374, 8.891, 9.734], [0.744, 3.26, 11.533], [6.092, 4.233, 8.583], [1.808, 9.491, 12.349], [2.488, 2.455, 7.103], [8.942, 10.105, 8.463], [6.124, 3.7, 7.04], [1.508, 7.546, 6.325], [8.492, 1.073, 5.553], [7.31, 4.5, 10.884], [8.513, 0.229, 9.903], [9.174, 6.404, 10.252], [3.309, 4.565, 8.569], [6.03, 0.002, 5.452], [0.724, 1.404, 5.475], [4.667, 3.832, 10.769], [3.797, 2.683, 20.858], [5.547, 3.8, 21.139], [0.3, 5.21, 20.657], [5.541, 5.17, 22.608], [1.831, 2.857, 15.19], [7.186, 0.299, 18.514], [7.476, 5.316, 18.477], [7.3, 1.217, 22.248], [7.298, 10.46, 20.666], [7.316, 1.855, 16.978], [2.046, 10.42, 22.62], [5.324, 2.323, 16.445], [7.295, 7.934, 20.849], [5.517, 9.319, 18.954], [2.126, 9.224, 18.953], [9.203, 2.34, 14.196], [2.12, 8.091, 16.95], [3.713, 0.149, 18.545], [0.337, 5.348, 18.571], [1.94, 2.734, 17.274], [3.786, 5.21, 20.657], [9.143, 2.663, 17.398], [9.051, 3.798, 21.142], [9.044, 5.173, 22.609], [0.249, 1.494, 16.995], [3.376, 1.332, 16.769], [9.053, 10.421, 22.618], [5.548, 10.421, 22.622], [5.545, 9.051, 21.149], [3.775, 5.256, 18.416], [3.794, 10.459, 20.665], [3.592, 3.843, 13.568], [0.3, 2.683, 20.86], [3.791, 6.462, 22.242], [2.048, 3.801, 21.145], [0.306, 0.118, 18.561], [0.299, 10.461, 20.661], [0.294, 7.935, 20.852], [5.551, 2.363, 22.668], [2.04, 7.614, 22.672], [0.272, 4.036, 17.103], [5.632, 4.515, 18.918], [0.473, 9.318, 17.029], [3.799, 1.214, 22.248], [8.025, 4.403, 16.656], [1.91, 6.478, 18.229], [9.012, 3.94, 19.033], [2.05, 2.363, 22.676], [5.545, 7.611, 22.67], [7.237, 5.834, 13.87], [9.014, 1.279, 18.841], [7.292, 6.464, 22.238], [3.856, 3.815, 17.018], [7.29, 5.209, 20.653], [5.617, 8.281, 16.881], [9.046, 9.051, 21.145], [0.3, 1.212, 22.249], [1.074, 4.019, 12.88], [3.819, 9.427, 16.871], [8.07, 4.225, 14.666], [7.302, 2.684, 20.855], [9.041, 7.613, 22.669], [6.967, 6.94, 17.504], [2.081, 4.034, 18.997], [2.043, 9.051, 21.146], [3.793, 7.934, 20.858], [4.184, 6.875, 17.325], [4.991, 1.116, 14.857], [2.044, 5.171, 22.619], [9.049, 2.364, 22.675], [9.072, 9.304, 19.018], [0.294, 6.465, 22.242], [2.528, 8.437, 14.954], [7.273, 9.565, 16.956], [2.003, 1.322, 18.845], [5.381, 1.36, 18.383], [2.896, 7.058, 12.926], [9.0, 8.137, 17.205], [9.73, 5.317, 14.399], [6.057, 8.013, 14.933], [5.057, 2.499, 13.126], [3.085, 0.122, 14.954]]}, "structure_after_r2SCAN": {"cell_angstrom": [10.5, 10.5, 28.0], "elements": "O Si O O O Si Si Si Si O O Si O O O O Si O O O O O O Si O Si O O O O O Si O O O O Si O O Si O O Si O Si Si O O O Si Si Si Si O Si Si O Si O O O Si Si O O O O O O O O O O Hf O O O Hf Hf Hf O O O Hf O O O O Hf Hf Hf Hf O Hf Hf O O O O O Hf Hf O O O Hf Hf Hf O O O O O O O Hf O O O O O O O Hf O O Hf Hf Hf O O Hf O O O O Hf O O O O O O Hf O O O O Sm Sm O O Sm Sm", "tags": "1001110111111100000110001101011101111010101110000101000111010000011100012222111221212111111121221122212122212222111211122112121221112211221122121111111111", "positions_angstrom": [[4.386, 8.962, 11.949], [4.524, 10.298, 5.988], [1.972, 4.996, 6.534], [3.304, 10.435, 10.047], [2.029, 3.308, 10.427], [2.444, 3.897, 13.875], [3.104, 3.962, 7.104], [0.807, 6.335, 14.609], [5.863, 8.968, 11.208], [0.297, 8.292, 10.903], [0.949, 6.864, 16.124], [0.489, 8.862, 12.435], [3.658, 0.955, 12.532], [6.665, 2.185, 10.248], [4.598, 0.019, 7.626], [3.506, 0.895, 5.324], [0.924, 6.164, 6.999], [7.426, 4.479, 6.381], [9.435, 8.549, 8.698], [0.352, 1.672, 11.792], [6.387, 10.488, 11.427], [1.912, 10.171, 6.929], [0.801, 6.593, 8.568], [9.848, 1.529, 6.332], [0.623, 7.592, 13.472], [8.82, 4.866, 10.24], [3.828, 8.836, 5.764], [8.257, 1.5, 12.187], [4.62, 3.964, 6.437], [6.612, 3.457, 14.553], [2.898, 5.825, 10.912], [10.268, 7.453, 9.592], [3.237, 8.404, 8.282], [9.79, 6.498, 18.307], [5.324, 6.236, 12.993], [2.217, 5.503, 14.375], [3.288, 10.196, 11.656], [7.57, 10.186, 7.581], [9.93, 3.958, 10.959], [2.565, 8.672, 6.808], [10.024, 10.089, 13.0], [9.697, 3.078, 6.739], [7.535, 0.961, 10.866], [6.879, 7.938, 11.874], [6.69, 6.981, 13.285], [2.15, 1.126, 6.207], [9.974, 0.565, 7.645], [9.91, 5.659, 6.615], [6.497, 2.114, 6.968], [3.201, 4.455, 10.197], [7.138, 0.727, 6.397], [9.722, 1.259, 12.912], [8.919, 4.444, 7.087], [8.658, 4.427, 8.705], [4.135, 9.626, 8.91], [6.192, 3.74, 10.07], [5.446, 8.921, 9.624], [0.79, 3.205, 11.457], [6.092, 4.233, 8.583], [1.987, 9.499, 12.323], [2.488, 2.455, 7.103], [8.942, 10.105, 8.463], [6.124, 3.7, 7.04], [1.508, 7.546, 6.325], [8.492, 1.073, 5.553], [7.33, 4.583, 10.875], [8.601, 0.269, 9.897], [9.223, 6.415, 10.252], [3.309, 4.565, 8.569], [6.03, 0.002, 5.452], [0.724, 1.404, 5.475], [4.694, 3.78, 10.669], [4.436, 2.688, 20.502], [6.186, 3.804, 20.783], [0.939, 5.215, 20.301], [6.179, 5.175, 22.252], [2.46, 2.668, 14.894], [7.795, 0.319, 18.163], [8.076, 5.322, 18.156], [7.939, 1.222, 21.892], [7.936, 10.465, 20.311], [7.89, 1.844, 16.629], [2.685, 10.425, 22.264], [5.882, 2.339, 16.188], [7.933, 7.939, 20.494], [6.14, 9.317, 18.6], [2.754, 9.229, 18.624], [9.557, 2.313, 14.14], [2.79, 8.039, 16.775], [4.35, 0.153, 18.247], [0.929, 5.396, 18.19], [2.543, 2.736, 17.029], [4.424, 5.215, 20.301], [9.741, 2.659, 16.999], [9.69, 3.803, 20.786], [9.683, 5.178, 22.253], [0.878, 1.491, 16.651], [4.003, 1.36, 16.577], [9.691, 10.426, 22.263], [6.186, 10.426, 22.266], [6.184, 9.056, 20.793], [4.385, 5.257, 18.107], [4.433, 10.464, 20.309], [3.828, 3.993, 13.12], [0.938, 2.688, 20.504], [4.43, 6.466, 21.887], [2.686, 3.806, 20.79], [0.924, 0.123, 18.204], [0.938, 10.466, 20.305], [0.932, 7.94, 20.496], [6.19, 2.368, 22.312], [2.678, 7.619, 22.316], [0.896, 4.035, 16.743], [6.24, 4.489, 18.574], [1.182, 9.374, 16.628], [4.437, 1.219, 21.892], [8.508, 4.375, 16.361], [2.58, 6.496, 18.118], [9.646, 3.947, 18.652], [2.689, 2.368, 22.32], [6.184, 7.616, 22.314], [7.847, 5.872, 13.413], [9.629, 1.294, 18.448], [7.931, 6.469, 21.882], [4.416, 3.842, 16.68], [7.929, 5.214, 20.297], [6.2, 8.288, 16.535], [9.684, 9.056, 20.789], [0.938, 1.217, 21.893], [1.199, 3.851, 12.844], [4.42, 9.435, 16.564], [8.469, 4.247, 14.389], [7.94, 2.689, 20.499], [9.68, 7.618, 22.313], [7.523, 6.932, 17.157], [2.689, 4.046, 18.656], [2.682, 9.056, 20.79], [4.432, 7.939, 20.502], [4.749, 6.881, 16.988], [5.442, 1.149, 14.609], [2.683, 5.176, 22.263], [9.687, 2.369, 22.319], [9.703, 9.33, 18.644], [0.932, 6.47, 21.886], [3.068, 8.287, 14.751], [7.813, 9.603, 16.577], [2.594, 1.328, 18.564], [6.006, 1.381, 18.125], [3.367, 6.895, 12.869], [9.575, 8.152, 16.818], [10.122, 5.342, 14.422], [6.591, 7.96, 14.578], [5.389, 2.536, 12.884], [3.39, 0.146, 14.792]]}, "notes_on_the_results": {"known_limit": "Where our DFT code holds a lanthanide's 4f shell in the core, it uses pslibrary's PAW files with an added f projector. That projector was set by agreement with VASP, so a repeat in VASP isn't wholly independent. "}, "run_times": ["melt and quench of 2 cells with the learned potential PET-MAD, 64 runs (154 atoms): 2,962 to 6,970 s each on 4 vCPUs (AMD EPYC).", "r²SCAN relaxation in our DFT code, 128 runs (154 atoms): 125 to 928 s each on 16 vCPUs (AMD EPYC, Intel Xeon).", "HSE06 single point in our DFT code, 4 runs (154 atoms): 391 to 704 s each on 16 vCPUs (AMD EPYC, Intel Xeon)."]}